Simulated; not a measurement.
{"material": "P-6m2 ZrTe(10-11) on P6₃/mmc Ti₃Al(0001)", "family": "joints between two conductors", "design": {"substrate": "Ti3Al", "film": "ZrTe", "fit": 1}, "method": "One abrupt interface between two stoichiometric slabs in vacuum, at 0 K, with the film strained to the substrate. Indices are on the axes of each space group's standard setting. Each crystal was relaxed beforehand in r²SCAN+rVV10 in VASP. The learned potential PET-MAD ranked its faces and endings, and with D3 chose the arrangement, and but for magnetic metals and some other magnets set the film's thinning and inner displacements and each slab's far face, which DFT holds as they are. r²SCAN+rVV10 in our DFT code (PAW, 480 eV, dipole correction) relaxed up to 6 Å on each side of the interface, and the same atoms of each slab alone, for up to three pairs of endings. The values are those of the pair with the highest work of separation less the cost of its two cuts, which is the potential's less what the bare slabs gain in DFT.", "check_against_measurements": {"summary": "The works were compared with published values for 30 pairs. The 6 pairs of solid elements, whose values rest on estimated surface energies, were 0.27 J/m² off (root mean square), but the 24 of a metal on a carbide, nitride or boride, mostly measured as liquid drops and then raised by 28% (the median by which the solid metals' calculated surface energies exceed their liquids' measured surface tensions), were 1.3 J/m² too high on average, and their differences hardly beat predicting none (1.15 against 1.26 J/m²). The work functions of 41 faces, nearly all of elements, were 0.31 eV off, and 0.11 eV too low on average. Works between other compounds, and the distance, are unchecked. About a fifth of the library was added after this comparison: most of its magnets, ordered alloys and semimetals, every crystal of over 24 atoms, and those with Pr, Nd or a noble gas.", "properties": {"work of separation": {"bar": "missed, with an error in a change of 1.18 J/m², against a bar of 0.45 and 1.44 for predicting no change", "least_change_taken_as_resolved": "1.45 J/m²"}, "contact potential": {"bar": "missed, with an error in a change of 0.41 eV, against a bar of 0.30 and 0.82 for predicting no change", "least_change_taken_as_resolved": "0.45 eV"}}}, "warnings": ["Nothing tests how far the two crystals would react in time, or whether this interface could be grown. Other faces, endings or oxygen contents can give very different values."], "substrate": {"formula": "Ti3Al", "space_group": "P6_3/mmc", "lattice_lengths_A": [5.74, 5.74, 4.624], "face": "(0001)", "cells_in_the_ending": 1, "outer_planes_before_relaxing": "Ti₃Al, Ti₃Al at 2.3 Å", "on_the_relaxed_bare_face": "each element's outermost atom lies at a depth of 0.0 Å for Al and 0.1 Å for Ti", "bare_work_function_eV": 4.35}, "film": {"formula": "ZrTe", "space_group": "P-6m2", "lattice_lengths_A": [3.785, 3.785, 3.873], "face": "(10-11)", "cells_in_the_ending": 1, "outer_planes_before_relaxing": "Zr, Te at 0.4 Å, Zr at 2.5 Å, Te at 2.9 Å", "on_the_relaxed_bare_face": "each element's outermost atom lies at a depth of 0.0 Å for Te and 0.2 Å for Zr", "note": "The lattice lengths are the unstrained crystal's, and the bare levels the strained film's.", "bare_work_function_eV": 3.21}, "fit": "6 cells of ZrTe(10-11) on 4 of Ti₃Al(0001), with [10-1-2] along [1-100], in 114.2 Å² and 140 atoms; the film is strained by +1.1% and −2.0% in the plane and +0.1% along its normal", "values": {"work_of_separation_J_per_m2": 3.11, "shortest_distance_across_A": 2.69, "contact_potential_eV": -1.14}, "standard_errors": {}, "definitions": {"work_of_separation_J_per_m2": "The energy to part the interface into two relaxed slabs, with the film still strained.", "shortest_distance_across_A": "The shortest distance between an atom of the substrate and one of the film.", "contact_potential_eV": "The film's work function less the substrate's, on the bare faces that join."}, "search": ["the learned potential PET-MAD, with D3's dispersion, relaxed 32 placings, and has a work of separation of 3.20 J/m² for this one", "Ti₃Al ends, before relaxing and in one cell of its face, in Ti₃Al, Ti₃Al at 2.3 Å", "ZrTe ends, before relaxing and in one cell of its face, in Zr, Te at 0.4 Å, Zr at 2.5 Å, Te at 2.9 Å"], "other_endings": [], "bonding": "shortest distance across 2.69 Å (Zr–Al, the film's atom first); contacts within 1.17 times their covalent radii and 0.7 Å of both atoms' shortest: Zr–Al 4.4 per nm² at 2.69–3.02 Å, Zr–Ti 11.4 per nm² at 2.70–3.36 Å, Te–Ti 11.4 per nm² at 2.83–3.28 Å", "structure": {"cell_A": [[0.0, 9.943, 0.0], [-11.481, 0.0, 0.0], [0.0, 0.0, 35.84]], "symbols": "Ti Ti Ti Al Ti Ti Ti Al Ti Ti Ti Al Ti Ti Ti Al Ti Ti Ti Al Ti Ti Ti Al Ti Ti Ti Al Ti Ti Ti Al Ti Ti Ti Al Ti Ti Ti Al Ti Ti Ti Al Ti Ti Ti Al Ti Ti Ti Al Ti Ti Ti Al Ti Ti Ti Al Ti Ti Ti Al Ti Ti Ti Al Ti Ti Ti Al Ti Ti Ti Al Ti Ti Ti Al Te Zr Te Zr Te Zr Te Zr Te Zr Te Zr Te Zr Te Zr Te Zr Te Zr Te Zr Te Zr Te Zr Te Zr Te Zr Te Zr Te Zr Te Zr Te Zr Te Zr Te Zr Te Zr Te Zr Te Zr Te Zr Te Zr Te Zr Te Zr Te Zr Te Zr", "substrate_atoms": 80, "positions_from_the_learned_potential_A": [[-4.22, 0.87, 6.94], [-2.87, 3.21, 6.94], [-1.53, 0.88, 6.93], [-5.74, 3.31, 6.83], [-4.32, 4.13, 9.16], [-5.74, 1.68, 9.16], [-7.15, 4.13, 9.16], [-2.87, 1.66, 9.22], [-4.28, 0.85, 11.5], [-2.87, 3.28, 11.5], [-1.46, 0.85, 11.5], [-5.74, 3.31, 11.5], [-4.28, 4.13, 13.77], [-5.76, 1.71, 13.86], [-7.09, 4.21, 13.76], [-2.87, 1.64, 13.87], [-4.34, 0.84, 16.25], [-2.88, 3.29, 16.16], [-1.41, 0.84, 16.27], [-5.77, 3.39, 16.0], [-7.09, 5.85, 6.94], [-5.74, 8.18, 6.94], [-4.4, 5.85, 6.93], [-8.61, 8.28, 6.83], [-7.2, 9.1, 9.16], [-8.61, 6.66, 9.16], [-10.02, 9.1, 9.16], [-5.74, 6.63, 9.22], [-7.15, 5.82, 11.5], [-5.74, 8.25, 11.5], [-4.34, 5.82, 11.5], [-8.61, 8.29, 11.5], [-7.22, 9.11, 13.82], [-8.61, 6.63, 13.96], [-10.0, 9.12, 13.82], [-5.74, 6.65, 13.84], [-7.1, 5.85, 16.34], [-5.65, 8.3, 16.07], [-4.26, 5.76, 16.08], [-8.62, 8.36, 16.16], [-9.96, 0.87, 6.94], [-8.61, 3.21, 6.94], [-7.27, 0.88, 6.93], [-0.0, 3.31, 6.83], [-10.07, 4.13, 9.16], [-11.48, 1.68, 9.16], [-1.41, 4.13, 9.16], [-8.61, 1.66, 9.22], [-10.02, 0.85, 11.5], [-8.61, 3.28, 11.5], [-7.21, 0.85, 11.5], [-0.0, 3.31, 11.5], [-10.14, 4.21, 13.77], [-11.46, 1.7, 13.88], [-1.44, 4.12, 13.77], [-8.61, 1.65, 13.76], [-9.97, 0.9, 16.15], [-8.61, 3.51, 15.7], [-7.24, 0.91, 16.16], [-11.44, 3.38, 16.05], [-1.35, 5.85, 6.94], [-0.0, 8.18, 6.94], [-10.14, 5.85, 6.93], [-2.87, 8.28, 6.83], [-1.45, 9.1, 9.16], [-2.87, 6.66, 9.16], [-4.28, 9.1, 9.16], [-11.48, 6.63, 9.22], [-1.41, 5.82, 11.5], [-0.0, 8.25, 11.5], [-10.08, 5.82, 11.5], [-2.87, 8.29, 11.5], [-1.41, 9.14, 13.75], [-2.87, 6.68, 13.76], [-4.33, 9.14, 13.75], [-11.48, 6.65, 13.83], [-1.47, 5.76, 16.06], [-0.1, 8.3, 16.06], [-10.14, 5.85, 16.32], [-2.88, 8.36, 15.83], [-6.74, 9.92, 29.01], [-4.82, 2.01, 28.23], [-6.74, 2.97, 26.33], [-6.73, 0.13, 26.0], [-4.82, 0.87, 23.86], [-6.74, 3.0, 23.43], [-4.8, 3.77, 21.41], [-4.8, 0.94, 20.91], [-6.7, 1.73, 18.86], [-4.75, 3.91, 18.57], [-10.57, 9.92, 29.01], [-8.65, 2.01, 28.23], [-10.56, 2.97, 26.33], [-10.56, 0.13, 26.0], [-8.65, 0.87, 23.86], [-10.56, 3.0, 23.43], [-8.65, 3.77, 21.33], [-8.66, 0.91, 20.95], [-10.62, 1.73, 18.83], [-8.66, 3.75, 18.34], [-8.65, 4.95, 29.01], [-6.74, 6.98, 28.23], [-8.65, 7.94, 26.33], [-8.65, 5.11, 26.0], [-6.74, 5.84, 23.86], [-8.65, 7.97, 23.43], [-6.72, 8.73, 21.41], [-6.7, 5.89, 20.89], [-8.65, 6.59, 18.82], [-6.9, 8.9, 18.55], [-2.91, 9.92, 29.01], [-1.0, 2.01, 28.23], [-2.91, 2.97, 26.33], [-2.91, 0.13, 26.0], [-1.0, 0.87, 23.86], [-2.91, 3.0, 23.43], [-1.02, 3.76, 21.42], [-1.02, 0.94, 20.91], [-2.91, 1.68, 18.66], [-1.1, 3.93, 18.57], [-1.0, 4.95, 29.01], [-10.56, 6.98, 28.23], [-1.0, 7.94, 26.33], [-0.99, 5.11, 26.0], [-10.56, 5.84, 23.86], [-1.0, 7.97, 23.43], [-10.58, 8.73, 21.4], [-10.61, 5.9, 20.89], [-0.86, 6.76, 18.63], [-10.38, 8.9, 18.54], [-4.82, 4.95, 29.01], [-2.91, 6.98, 28.23], [-4.82, 7.94, 26.33], [-4.82, 5.11, 26.0], [-2.91, 5.84, 23.86], [-4.82, 7.97, 23.43], [-2.91, 8.73, 21.37], [-2.91, 5.91, 20.85], [-4.95, 6.74, 18.63], [-2.91, 8.76, 18.49]], "relaxed_positions_A": [[-4.22, 0.87, 6.94], [-2.87, 3.21, 6.94], [-1.53, 0.88, 6.93], [-5.74, 3.31, 6.83], [-4.32, 4.13, 9.16], [-5.74, 1.68, 9.16], [-7.15, 4.13, 9.16], [-2.87, 1.66, 9.22], [-4.28, 0.85, 11.5], [-2.87, 3.28, 11.5], [-1.46, 0.85, 11.5], [-5.74, 3.31, 11.5], [-4.29, 4.13, 13.76], [-5.76, 1.7, 13.87], [-7.09, 4.22, 13.77], [-2.87, 1.64, 13.86], [-4.34, 0.84, 16.25], [-2.88, 3.26, 16.14], [-1.41, 0.85, 16.26], [-5.77, 3.4, 16.01], [-7.09, 5.85, 6.94], [-5.74, 8.18, 6.94], [-4.4, 5.85, 6.93], [-8.61, 8.28, 6.83], [-7.2, 9.1, 9.16], [-8.61, 6.66, 9.16], [-10.02, 9.1, 9.16], [-5.74, 6.63, 9.22], [-7.15, 5.82, 11.5], [-5.74, 8.25, 11.5], [-4.34, 5.82, 11.5], [-8.61, 8.29, 11.5], [-7.21, 9.12, 13.82], [-8.61, 6.64, 13.96], [-10.02, 9.12, 13.82], [-5.75, 6.65, 13.84], [-7.07, 5.89, 16.36], [-5.63, 8.3, 16.07], [-4.27, 5.77, 16.08], [-8.62, 8.39, 16.14], [-9.96, 0.87, 6.94], [-8.61, 3.21, 6.94], [-7.27, 0.88, 6.93], [-0.0, 3.31, 6.83], [-10.07, 4.13, 9.16], [-11.48, 1.68, 9.16], [-1.41, 4.13, 9.16], [-8.61, 1.66, 9.22], [-10.02, 0.85, 11.5], [-8.61, 3.28, 11.5], [-7.21, 0.85, 11.5], [0.0, 3.31, 11.5], [-10.14, 4.22, 13.77], [-11.47, 1.7, 13.87], [-1.45, 4.13, 13.77], [-8.61, 1.63, 13.77], [-9.97, 0.96, 16.18], [-8.61, 3.5, 15.72], [-7.26, 0.96, 16.18], [-11.45, 3.4, 16.03], [-1.35, 5.85, 6.94], [-0.0, 8.18, 6.94], [-10.14, 5.85, 6.93], [-2.87, 8.28, 6.83], [-1.45, 9.1, 9.16], [-2.87, 6.66, 9.16], [-4.28, 9.1, 9.16], [-11.48, 6.63, 9.22], [-1.41, 5.82, 11.5], [0.0, 8.25, 11.5], [-10.08, 5.82, 11.5], [-2.87, 8.29, 11.5], [-1.43, 9.14, 13.75], [-2.87, 6.68, 13.77], [-4.32, 9.14, 13.75], [-11.48, 6.65, 13.83], [-1.48, 5.77, 16.07], [-0.12, 8.3, 16.06], [-10.16, 5.89, 16.36], [-2.88, 8.36, 15.83], [-6.72, 9.94, 29.02], [-4.81, 2.03, 28.24], [-6.72, 2.98, 26.34], [-6.72, 0.15, 26.01], [-4.81, 0.88, 23.87], [-6.72, 3.02, 23.44], [-4.8, 3.79, 21.42], [-4.78, 0.95, 20.91], [-6.68, 1.75, 18.85], [-4.69, 3.92, 18.56], [-10.55, 9.94, 29.02], [-8.64, 2.03, 28.24], [-10.55, 2.98, 26.34], [-10.55, 0.15, 26.01], [-8.64, 0.88, 23.87], [-10.55, 3.02, 23.44], [-8.64, 3.78, 21.36], [-8.64, 0.93, 20.94], [-10.6, 1.75, 18.84], [-8.64, 3.75, 18.41], [-8.64, 4.97, 29.02], [-6.72, 7.0, 28.24], [-8.64, 7.95, 26.34], [-8.63, 5.12, 26.01], [-6.72, 5.86, 23.87], [-8.64, 7.99, 23.44], [-6.71, 8.74, 21.41], [-6.71, 5.91, 20.9], [-8.63, 6.61, 18.79], [-6.86, 8.9, 18.53], [-2.9, 9.94, 29.02], [-0.98, 2.03, 28.24], [-2.89, 2.98, 26.34], [-2.89, 0.15, 26.01], [-0.98, 0.88, 23.87], [-2.89, 3.02, 23.44], [-0.99, 3.79, 21.42], [-1.01, 0.95, 20.91], [-2.89, 1.67, 18.66], [-1.1, 3.92, 18.56], [-0.98, 4.97, 29.02], [-10.55, 7.0, 28.24], [-0.98, 7.95, 26.34], [-0.98, 5.12, 26.01], [-10.55, 5.86, 23.87], [-0.98, 7.99, 23.44], [-10.56, 8.74, 21.41], [-10.56, 5.91, 20.9], [-0.87, 6.75, 18.65], [-10.39, 8.9, 18.53], [-4.81, 4.97, 29.02], [-2.9, 7.0, 28.24], [-4.81, 7.95, 26.34], [-4.81, 5.12, 26.01], [-2.89, 5.86, 23.87], [-4.81, 7.99, 23.44], [-2.89, 8.74, 21.37], [-2.89, 5.92, 20.87], [-4.92, 6.75, 18.65], [-2.89, 8.76, 18.49]], "largest_force_eV_per_A": 0.027}, "run_times": ["structure search with the learned potential PET-MAD and D3 (140 atoms): 266 s on 16 vCPUs (AMD EPYC).", "r²SCAN+rVV10 relaxation of a slab in our DFT code, 3 runs (60 to 140 atoms): 131 to 422 s each on 16 vCPUs (Intel Xeon).", "r²SCAN+rVV10 single point of a slab in our DFT code, 3 runs (60 to 140 atoms): 117 to 411 s each on 16 vCPUs (Intel Xeon)."]}